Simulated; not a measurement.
{"title": "Electromigration barriers: the Si adatom on LuSi(010)", "crystal": {"formula": "LuSi", "structure": "CrB type", "space group": "Cmcm (63)", "r²SCAN conventional cell's edges in Å, and its angles": [4.135, 10.232, 3.748, 90.0, 90.0, 90.0]}, "face": "An ideal cut, bare and relaxed, with no search for a reconstruction or segregation. It has Lu outermost. Of this plane's 4 ideal cuts it's the lowest in r²SCAN, at the exact composition. Of the 5 densest lattice planes that were compared, this has the lowest r²SCAN surface energy, as the mean of a cut's two sides. Those cuts are all between whole layers. A face with only part of its top layer wasn't among them, and can be lower.", "method": "Plane-wave PAW DFT, in a periodic slab of 64 atoms, 7.8 Å thick, with its lowest layers held, about 15 Å of vacuum and a dipole correction, at the perfect crystal's lattice at 0 K, with no spin–orbit coupling or zero-point energy. The learned potential PET-MAD proposed the starting structures, and gives none of the values. Structures and vibrations are r²SCAN's, without spin, with 0.25 eV of Gaussian smearing and k-points about 0.21 Å⁻¹ apart. Energies are single points on an interpolated mesh that is twice as fine, extrapolated from 0.15 eV of smearing to none, each with a search for lower electronic and magnetic states at 0.28 Å⁻¹. PBEsol and RPBE take those structures, scaled to their own volumes of the crystal. The smooth cutoff's middle is 360 eV in r²SCAN and 360 eV in the others.", "lab_check": "This method missed its lab check. The main method differed from 11 measured barriers of a metal's own adatom, on faces of Al, Cu, Ir, Rh and W, by 22% on average (9 too high), and gave no value for 1 more. Our limit for passing is 20%. Vacancies, formation energies and compounds' faces are unchecked.", "our_tests": "In r²SCAN, on pure metals, larger slabs moved 47 defects' easiest barriers on average by 5% of their mean size (0.29 eV at most, and 8 by over 10%), their formation energies by 10% (0.22 eV, and 22), and 39 activation energies by 4% (0.28 eV, and 7). Denser k-points moved barriers and activation energies by under 1% on average, and δD's prefactor by up to twofold. Compounds' faces weren't tested so. A search can miss a lower form or route. ", "about": "As this defect travels it carries 1 Si atom with it. A migration barrier is the highest saddle of the lowest route found on which the defect advances without end, over the lowest form that has the same atoms, which needn't lie on that route. How much it carries depends on its number too, so the activation energy adds its formation energy, with atoms taken from or given to the bulk. That is an effective energy at 300 °C, with the chemical potentials that the bulk's single defects set at the exact composition. δD is its number per area in equilibrium, with its vibrations' entropy, times its diffusion coefficient and an atom's volume, on a terrace with no steps or thermal expansion. Neither δD nor the activation energy is given where it forms for under 0.15 eV in this slab, since a face with so cheap a defect wouldn't stay as it was cut. Rates are from classical harmonic transition-state theory, with the forms in equilibrium with each other, and are poor for barriers under about 0.15 eV. All methods use r²SCAN's vibrations of all the free atoms, in which any mode under 0.4 THz counts as that, but for a saddle's unstable one. Diffusion is that of a walk on the listed hops. A hop with no prefactor of its own takes that of r²SCAN's limiting one, and a form with no vibrations of its own takes the entropy of r²SCAN's lowest. The walk's count of parallel paths can be threefold off. The temperatures stand for a working chip, an accelerated test and the hottest step in making its wiring, at zero pressure. The current's force isn't calculated here. Lengths are in Å, volumes in Å³, charges in e and moments in μB. Bader charges are rough, and are left out where the program found their basins unstable.", "search": {"about": "The potential tried the extra atom's hops, alone and in exchange with a neighbour. The defect could have at most two further misplaced atoms or empty sites, within about 5 Å, and no deeper than 1.6 Å. That width left out its displaced neighbours. It sought no saddle over 7 eV. r²SCAN screened the likely hops by single points, and refined the lowest routes by climbing-image elastic bands.", "on the potential": {"forms": 6, "elastic bands": 34}, "in r²SCAN": {"single points": 8, "relaxations": 2, "elastic bands": 2}}, "effective formation energy of its lowest form, eV": {"PBEsol": -0.3}, "supercell": [[7.4968, -8.2702, 0.0], [7.4968, 8.2702, 0.0], [0.0, 0.0, 23.0]], "top layers of the clean face, in r²SCAN": {"Si": {"mean Bader charge": -1.41}, "Lu": {"mean Bader charge": 1.45}}, "forms, with energies over each method's lowest": [{"form": 1, "energy, eV": {"r²SCAN": 0.0, "PBEsol": 0.0, "RPBE": 0.0}, "in r²SCAN": {"parts": [{"part": "Si adatom", "height over the top": 1.48, "straight beneath": "Si, 2.3 down", "neighbours": {"Si": "1 at 2.31", "Lu": "4 at 2.99"}, "Bader charge": -1.08}], "structure": {"elements, in order": "Si8Lu8Si25Lu24", "positions": [[2.8113, 0.0, 7.1314], [6.5597, -4.1351, 7.1314], [6.5597, 0.0, 7.1314], [6.5597, 4.1351, 7.1314], [10.3081, -4.1351, 7.1314], [10.3081, 0.0, 7.1314], [10.3081, 4.1351, 7.1314], [14.0565, 0.0, 7.1314], [8.4339, -6.2027, 6.5], [4.6855, -2.0676, 6.5], [4.6855, 2.0676, 6.5], [12.1823, -2.0676, 6.5], [8.4339, -2.0676, 6.5], [8.4339, 2.0676, 6.5], [8.4339, 6.2027, 6.5], [12.1823, 2.0676, 6.5], [0.9372, 0.0027, 8.7132], [2.8545, 2.0671, 12.1484], [8.4344, -6.2038, 13.5185], [4.6822, -4.1338, 8.7279], [6.5564, -2.0842, 12.2645], [4.6863, -2.0684, 13.9168], [4.6891, -0.0017, 8.7278], [6.5614, 2.067, 12.2022], [4.7042, 2.0666, 13.8256], [4.6891, 4.1365, 8.728], [6.5561, 6.2182, 12.264], [12.183, -2.0683, 13.9167], [8.4341, -4.138, 8.7133], [10.3128, -2.084, 12.2642], [8.435, -2.0848, 13.8851], [8.434, -0.0053, 8.7265], [10.3074, 2.0671, 12.2023], [8.4345, 2.0668, 13.8642], [8.4339, 4.1401, 8.7265], [2.8158, -2.0521, 12.2646], [8.4342, 6.2185, 13.8854], [12.179, -0.0016, 8.728], [6.5176, -6.2032, 12.1483], [12.165, 2.0671, 13.8255], [0.938, 2.0669, 15.8243], [2.8232, 2.0674, 9.3112], [0.9376, -0.0247, 11.5603], [2.7274, 0.1077, 14.4528], [6.5595, -2.0704, 9.3422], [4.6657, -4.1128, 11.5946], [6.6454, -4.2447, 14.4525], [6.5684, 2.0673, 9.3282], [4.7063, -0.0234, 11.5945], [6.5631, 0.0061, 14.3613], [6.5594, 6.2052, 9.3422], [4.7064, 4.1573, 11.5948], [6.5627, 4.1273, 14.3614], [10.3087, -2.0703, 9.3422], [8.4347, -4.1117, 11.5603], [10.2242, -4.2448, 14.4527], [10.2996, 2.0675, 9.3282], [8.4346, -0.02, 11.5951], [10.3065, 0.0065, 14.3614], [2.8118, -2.0651, 9.3423], [8.4343, 4.1541, 11.5952], [10.306, 4.1273, 14.3614], [6.5481, -6.2027, 9.3111], [12.1625, -0.0231, 11.5946], [14.1412, 0.1079, 14.4527]]}}}], "hops, with energies likewise": [{"hop": 1, "from form": 1, "to form": 1, "moves": ["Si goes 3.75 Å"], "saddle, eV": {"r²SCAN": 1.29, "PBEsol": 1.14, "RPBE": 1.12}, "r²SCAN Vineyard prefactor from form 1, THz": 6.1}, {"hop": 2, "from form": 1, "to form": 1, "moves": ["Si goes 4.14 Å"], "saddle, eV": {"r²SCAN": 2.19, "PBEsol": 1.97, "RPBE": 1.92}, "r²SCAN Vineyard prefactor from form 1, THz": 20.0}], "directions": {"along [001]": {"the hops in one period of r²SCAN's route, each in some orientation and sense": [1], "limiting hop": {"r²SCAN": 1, "PBEsol": 1, "RPBE": 1}, "migration barrier, eV": {"r²SCAN": 1.29, "PBEsol": 1.14, "RPBE": 1.12, "spread": "0.17 eV, or 14% of their mean size"}, "rates": {"r²SCAN unstable mode, i THz": 1.7, "r²SCAN Vineyard prefactor from form 1, in the fixed cell, THz": 6.1, "log10 of the passages over one such saddle each way, per second, over the number of defects in the lowest form": {"100 °C": {"r²SCAN": -4.6, "PBEsol": -2.6, "RPBE": -2.3, "spread": 2.3}, "300 °C": {"r²SCAN": 1.5, "PBEsol": 2.8, "RPBE": 3.0, "spread": 1.5}, "400 °C": {"r²SCAN": 3.1, "PBEsol": 4.3, "RPBE": 4.4, "spread": 1.3}}}, "log10 of the defect's own diffusion coefficient at 300 °C, in cm²/s": {"r²SCAN": -13.4, "PBEsol": -12.1, "RPBE": -11.9}, "limiting saddle, in r²SCAN": {"moving atoms": [{"element": "Si", "off the straight line": 0.11, "neighbours": {"Si": "2 at 2.66", "Lu": "2 at 2.69"}, "Bader charge": -0.85}], "structure": {"elements, in order": "Si8Lu8Si25Lu24", "positions": [[2.8113, 0.0, 7.1314], [6.5597, -4.1351, 7.1314], [6.5597, 0.0, 7.1314], [6.5597, 4.1351, 7.1314], [10.3081, -4.1351, 7.1314], [10.3081, 0.0, 7.1314], [10.3081, 4.1351, 7.1314], [14.0565, 0.0, 7.1314], [8.4339, -6.2027, 6.5], [4.6855, -2.0676, 6.5], [4.6855, 2.0676, 6.5], [12.1823, -2.0676, 6.5], [8.4339, -2.0676, 6.5], [8.4339, 2.0676, 6.5], [8.4339, 6.2027, 6.5], [12.1823, 2.0676, 6.5], [0.9358, -0.0009, 8.7314], [2.788, 2.0676, 12.2273], [8.354, -6.2027, 13.9654], [4.6868, -4.1342, 8.7314], [6.5599, -2.0337, 12.1995], [4.6558, -2.0201, 13.8285], [4.6868, -0.0013, 8.7187], [6.5599, 2.0676, 12.2072], [4.6706, 2.0676, 13.8592], [4.6868, 4.1365, 8.7187], [6.5599, 6.1688, 12.1995], [12.1526, -2.115, 13.8285], [8.4326, -4.1342, 8.7314], [10.3083, -2.0675, 12.1959], [8.4641, -2.0201, 13.8285], [8.4327, -0.0014, 8.7187], [10.3319, 2.0676, 12.2272], [8.4493, 2.0676, 13.8591], [8.4327, 4.1365, 8.7187], [2.8116, -2.0676, 12.1959], [8.4641, 6.1552, 13.8285], [12.1836, -0.0009, 8.7314], [6.5599, -6.2027, 12.2116], [12.2628, 2.0675, 13.9653], [-0.9366, 2.0675, 15.9298], [2.8147, 2.0676, 9.331], [0.9287, 0.0045, 11.6138], [2.7753, 0.0163, 14.3635], [6.5597, -2.0669, 9.3294], [4.6944, -4.1397, 11.6138], [6.56, -3.995, 14.3939], [6.5598, 2.0676, 9.3219], [4.6715, 0.0205, 11.5796], [6.56, 0.0173, 14.3394], [6.5598, 6.2021, 9.3293], [4.6715, 4.1146, 11.5795], [6.56, 4.1178, 14.3394], [10.3081, -2.0676, 9.3312], [8.4254, -4.1397, 11.6139], [10.272, -4.1514, 14.3634], [10.3048, 2.0676, 9.3309], [8.4483, 0.0205, 11.5795], [10.3447, 0.0164, 14.3633], [2.8114, -2.0676, 9.3312], [8.4483, 4.1146, 11.5795], [10.3447, 4.1188, 14.3634], [6.5597, -6.2027, 9.3332], [12.1912, 0.0046, 11.6138], [14.0568, -0.1402, 14.3938]]}}}, "across [001]": {"the hops in one period of r²SCAN's route, each in some orientation and sense": [2], "limiting hop": {"r²SCAN": 2, "PBEsol": 2, "RPBE": 2}, "migration barrier, eV": {"r²SCAN": 2.19, "PBEsol": 1.97, "RPBE": 1.92, "spread": "0.27 eV, or 13% of their mean size"}, "rates": {"r²SCAN unstable mode, i THz": 2.4, "r²SCAN Vineyard prefactor from form 1, in the fixed cell, THz": 20.0, "log10 of the passages over one such saddle each way, per second, over the number of defects in the lowest form": {"100 °C": {"r²SCAN": -16.3, "PBEsol": -13.2, "RPBE": -12.7, "spread": 3.6}, "300 °C": {"r²SCAN": -6.0, "PBEsol": -4.0, "RPBE": -3.6, "spread": 2.4}, "400 °C": {"r²SCAN": -3.1, "PBEsol": -1.4, "RPBE": -1.1, "spread": 2.0}}}, "log10 of the defect's own diffusion coefficient at 300 °C, in cm²/s": {"r²SCAN": -20.7, "PBEsol": -18.7, "RPBE": -18.4}, "limiting saddle, in r²SCAN": {"moving atoms": [{"element": "Si", "off the straight line": 0.08, "neighbours": {"Lu": "2 at 2.63", "Si": "2 at 2.70"}, "Bader charge": -0.68}], "structure": {"elements, in order": "Si8Lu8Si25Lu24", "positions": [[2.8113, 0.0, 7.1314], [6.5597, -4.1351, 7.1314], [6.5597, 0.0, 7.1314], [6.5597, 4.1351, 7.1314], [10.3081, -4.1351, 7.1314], [10.3081, 0.0, 7.1314], [10.3081, 4.1351, 7.1314], [14.0565, 0.0, 7.1314], [8.4339, -6.2027, 6.5], [4.6855, -2.0676, 6.5], [4.6855, 2.0676, 6.5], [12.1823, -2.0676, 6.5], [8.4339, -2.0676, 6.5], [8.4339, 2.0676, 6.5], [8.4339, 6.2027, 6.5], [12.1823, 2.0676, 6.5], [0.9371, 0.0056, 8.7236], [2.8114, 2.0894, 12.2499], [8.4339, -6.1064, 14.0615], [4.6835, -4.1351, 8.7188], [6.5598, -2.0894, 12.2499], [4.6048, -2.0277, 13.8364], [4.6855, 0.0, 8.7225], [6.5829, 2.0417, 12.1973], [4.7664, 2.0277, 13.8365], [4.6875, 4.1351, 8.7188], [6.5828, 6.2286, 12.1973], [12.2631, -2.0277, 13.8365], [8.4339, -4.1351, 8.7313], [10.3081, -2.0894, 12.2499], [8.434, -2.1638, 14.0614], [8.4339, -0.0056, 8.7236], [10.285, 2.0417, 12.1973], [8.4339, 2.0262, 13.8421], [8.4339, 4.1351, 8.721], [2.7883, -2.0416, 12.1973], [8.434, 6.2441, 13.842], [12.1823, 0.0, 8.7225], [6.5597, -6.1808, 12.2499], [12.1016, 2.0276, 13.8364], [0.9372, 4.1353, 15.904], [2.8127, 2.0737, 9.3434], [0.9372, 0.0364, 11.5824], [2.7983, 0.0462, 14.3671], [6.5583, -2.0736, 9.3434], [4.6419, -4.1351, 11.5724], [6.3238, -4.1351, 14.3401], [6.5676, 2.0618, 9.3254], [4.6856, 0.0, 11.5854], [6.5729, -0.0462, 14.3671], [6.5676, 6.2085, 9.3254], [4.7292, 4.1351, 11.5724], [6.6117, 4.1352, 14.3319], [10.3095, -2.0737, 9.3434], [8.434, -4.1352, 11.6134], [10.5441, -4.1351, 14.3402], [10.3002, 2.0618, 9.3254], [8.4339, -0.0364, 11.5824], [10.295, -0.0462, 14.3671], [2.8035, -2.0618, 9.3254], [8.434, 4.1351, 11.5787], [10.2562, 4.1351, 14.3319], [6.5583, -6.1966, 9.3434], [12.1823, 0.0, 11.5854], [14.0697, 0.0462, 14.3671]]}}}}, "for reference, copper's adatom on (111), calculated alike": {"migration barrier, eV": {"r²SCAN": 0.05, "PBEsol": 0.05, "RPBE": 0.05}, "activation energy, with its formation, eV": {"r²SCAN": 0.94, "PBEsol": 0.99, "RPBE": 0.75}}, "doubts": ["Some of these results are doubtful; see the notes after them."], "notes_on_the_results": {"doubts": ["In r²SCAN the Si adatom on (010) forms for under 0.15 eV, so in equilibrium this face wouldn't stay as it was cut."]}, "run_times": ["r²SCAN relaxation of the crystal, and its stresses in each functional, in the DFT code (4 atoms): 109 s on 16 vCPUs (AMD EPYC).", "r²SCAN relaxation of the clean face in the DFT code (8 atoms): 22 s on 16 vCPUs (Intel Xeon).", "r²SCAN relaxation (64 atoms): 24 s on 16 vCPUs (AMD EPYC).", "r²SCAN single point, with a search for lower electronic states, in the DFT code (64 atoms): 575 s on 16 vCPUs (Intel Xeon).", "PBEsol single point, with a search for lower electronic states, in the DFT code (64 atoms): 187 s on 16 vCPUs (Intel Xeon).", "RPBE single point, with a search for lower electronic states, in the DFT code (64 atoms): 202 s on 16 vCPUs (Intel Xeon).", "r²SCAN vibrations in the DFT code (64 atoms): 426 s on 16 vCPUs (AMD EPYC).", "search for forms and paths on a learned potential (65 atoms): 206 s on 16 vCPUs (Intel Xeon).", "r²SCAN single points on proposed structures in the DFT code, 2 runs (65 atoms): 10 to 21 s each on one H100.", "r²SCAN relaxation, 2 runs (65 atoms): 13 to 16 s each on one H100.", "r²SCAN climbing-image elastic band in the DFT code, 2 runs (65 atoms): 420 to 1,084 s each on 16 vCPUs (AMD EPYC, Intel Xeon).", "r²SCAN single point, with a search for lower electronic states, in the DFT code, 3 runs (65 atoms): 18 to 21 s each on one H100.", "PBEsol single point, with a search for lower electronic states, in the DFT code, 3 runs (65 atoms): 13 to 24 s each on one H100.", "RPBE single point, with a search for lower electronic states, in the DFT code, 3 runs (65 atoms): 19 to 22 s each on one H100.", "r²SCAN vibrations, for some of the atoms, in the DFT code, 6 runs (65 atoms): 60 to 70 s each on one H100."]}